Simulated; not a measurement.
{"formula": "BaCu2O2", "space_group": "I4_1/amd", "property": "band gap's change with temperature", "method": {"name": "the non-adiabatic theory of Allen, Heine and Cardona, with r²SCAN's electrons and harmonic phonons from displaced atoms in a supercell", "program": "VASP 6.6.1, with our DFT code for the Born charges, the electronic permittivity and the expansion's effect on the gap; UPET 0.3.1 for the learned potentials; phonopy 4.13.0 to test the phonons; and our own scripts for the force constants, the longest polar waves, Fröhlich's estimate and the expansion", "known_error": "In our tests on tetrahedral group IV, III–V and II–VI semiconductors, 12 slopes near 300 K were typically 12% off measurement, mostly too gentle, and 15 zero-point shifts 40% off (most against the values in Miglio et al., arXiv:2011.12765), mostly too large in size, but other crystals may err far more: in LiH the method missed nearly all of the gap's measured fall from 0 to 300 K."}, "notes": ["Each shift, and each change of the cell, is from the static crystal, whose atoms are at rest. A band edge's shift is positive upward in energy. The edges' wave vectors are the ground state's, and a real or warm crystal may order its valleys otherwise. Excitons, spin–orbit coupling and the phonons' anharmonicity are left out.", "The thermal expansion is by the quasi-harmonic approximation to first order, in the learned potential PET-OMAD, on a structure that the potential relaxed and DFT didn't. Its strains are put on the cell that is given, and DFT gives their effect on the gap.", "The phonons were calculated in one supercell, of 80 atoms and with one wave vector for its electrons, and interpolated to a mesh of 14×14×14, with a correction for longer polar waves.", "A broadening of the levels by 20 meV leaves the polar phonons' part of the slope unsure by about 20%, and usually too steep.", "The real gap of some compounds of Cu widens with warming. If this is such a crystal, even the slope's sign may be wrong. After our tests, and with our DFT code, this method gave PbTe +0.03 meV/K in all and −0.08 at a fixed lattice, against a measured +0.3 to +0.5 (quoted in arXiv:1809.02643).", "Fröhlich's binding, αħω, is what the field of the polar phonons alone would give a carrier at its band edge, and is only for comparison. Its mass is the square of the mean of √m over directions and over the edge's bands, a polar phonon's energy from the edge.", "The remaining notes are on the crystal's structure and ground state.", "r²SCAN puts Cu's and Ag's filled d levels too high, so such a compound's gap is typically 0.8 to 1.5 eV too narrow, and can close."], "caution": "Some of these results are doubtful; see the notes after them.", "values": {"slope_at_300_K_meV_per_K": null, "zero_point_shift_meV": null, "shift_at_300_K_meV": null, "change_from_0_to_300_K_meV": null, "band_gap_at_300_K_in_r²SCAN_eV": null, "by_vibrations_at_a_fixed_lattice": {"slope_at_300_K_meV_per_K": -0.2, "zero_point_shift_meV": -116, "shift_at_300_K_meV": -151}, "valence_edge_at_a_fixed_lattice": {"at": "Γ", "slope_at_300_K_meV_per_K": 0.23, "zero_point_shift_meV": 78, "shift_at_300_K_meV": 128}, "conduction_edge_at_a_fixed_lattice": {"at": "Γ", "slope_at_300_K_meV_per_K": 0.03, "zero_point_shift_meV": -38, "shift_at_300_K_meV": -22}, "frohlich_coupling": {"hole": 3.6, "electron": 1.7}, "frohlich_binding_meV": {"hole": 88, "electron": 44}, "frohlich_mass_m_e": {"hole": 1.6, "electron": 0.39}, "mean_electronic_permittivity": 5.5, "mean_static_permittivity": 14.9, "mean_polar_phonon_meV": 25, "mean_phonon_meV": 30, "rms_displacement_along_one_axis_pm": {"O": {"0 K": 6.4, "300 K": 12.1}, "Cu": {"0 K": 5.2, "300 K": 12.6}, "Ba": {"0 K": 4.0, "300 K": 10.5}}}, "structure": {"origin_choice": 2, "cell": {"a": 5.729, "c": 10.034}, "sites": [["Ba", "4a", 0, 0.75, 0.125], ["Cu", "8d", 0, 0, 0.5], ["O", "8e", 0, 0.25, 0.1372]], "relaxed_in": "r²SCAN", "starting_structure": "a measured one from the Crystallography Open Database"}, "ground_state": {"method": "r²SCAN", "program": "our DFT code", "energy_above_hull_meV_per_atom": 0, "band_gap_eV": 1.58, "magnetic_order": "none"}, "notes_on_the_results": {"notes": ["Relaxed again for the vibrations, in the same cell, the atoms move by up to 0.01 Å.", "The expansion changes the volume by +0.45% at 0 K and +1.17% at 300 K, by which temperature it has changed a by −0.03% and c by +1.24%.", "That would move the gap by +21 meV at 0 K and +97 meV at 300 K, with a slope of +0.272 meV/K.", "A second learned potential, PET-MAD, gives its own expansion, likewise of a structure that it relaxed, which moves the gap by +1 meV at 0 K and −45 meV at 300 K, with a slope of −0.177 meV/K.", "The two potentials differ too much for either to be trusted.", "With that expansion the gap's shifts at 0 and 300 K would be −95 and −54 meV, with a slope of +0.076 meV/K. Those totals are too unsure to be among the values, and the shifts at a fixed lattice aren't those of a real crystal.", "Halving that mesh moves the shifts at 0 and 300 K by 27 and 8 meV, and the slope by 0.09 meV/K, so they are rough.", "In VASP's runs for the vibrations, the gap between the wave vectors of the ground state's edges is 1.63 eV before any shift."]}, "run_times": {"this_property": ["Our DFT code, r²SCAN single point, 8 runs (10 atoms): from 6 s (5×5×5 k-mesh) to 24 s (245 k-points) on 4 vCPUs, summing to 75 s.", "Our DFT code, r²SCAN DFPT permittivity and Born charges with their ground state (10 atoms, 5×5×5 k-mesh, 6×6×6 k-mesh for the field's response in a reduced basis): 2.4 min on 16 vCPUs (AMD EPYC).", "The learned potential PET-OMAD, relaxation, and quasi-harmonic phonons in supercells (10-atom unit cell): 49 s on 4 vCPUs (Intel Xeon).", "Our DFT code, r²SCAN single point with band energies, 7 runs (10 atoms, 75 k-points, bands at 37 k-points): 7 to 26 s each on 4 vCPUs, summing to 99 s.", "The learned potential PET-MAD, relaxation, and quasi-harmonic phonons in supercells (10-atom unit cell): 46 s on 4 vCPUs (Intel Xeon)."]}}